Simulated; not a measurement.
{"formula": "Ag2CdZn3Ga2S8", "space_group": "P1", "property": "electronic permittivity and Born charges", "method": {"name": "HSE06 perturbation theory, with the ions held, on the structure from r²SCAN", "program": "dft", "known_error": "In our tests of HSE06 on 19 crystals without moments, the electronic permittivity was typically 2% from the measured one, and at worst 35% too low."}, "notes": ["Those differ slightly, which adds to the error of any difference between the runs, and can by itself fail a check.", "The indices and the reflectance, at normal incidence, hold well below the gap and above the vibrations, and the polarisability is by Clausius and Mossotti's relation. A single permittivity is a mean over directions, and the single index and the reflectance follow from the mean electronic permittivity. The principal indices are listed lowest first, and the birefringence is their spread.", "Tensors have x along a and y in the plane of a and b, and a Born tensor is that of the atom at its site's listed position, with a row for each direction of the field. An element's sites are numbered in the structure's order.", "The structure's stability wasn't tested in HSE06.", "The remaining notes are on the crystal's structure and ground state.", "r²SCAN puts Cu's and Ag's filled d levels too high, so such a compound's gap is typically 0.6 to 1.1 eV too narrow, and can close."], "caution": "Some of these results are doubtful; see the notes after them.", "values": {"electronic_permittivity": 5.38, "refractive_index": 2.32, "principal_refractive_indices": [2.307, 2.315, 2.336], "birefringence": 0.029, "reflectance_below_the_gap": 0.158, "electronic_polarisability_Å3_per_formula_unit": 48.1, "electronic_permittivity_tensor": [[5.46, 0.01, 0], [0.01, 5.32, 0], [0, 0, 5.36]], "born_charges_e": [{"site": "Ag1", "mean": 0.98, "tensor": [[1.03, -0.04, 0], [-0.01, 0.89, -0.02], [0.01, 0.03, 1.02]]}, {"site": "Ag2", "mean": 1.01, "tensor": [[1.05, 0.02, 0.02], [0.03, 0.94, -0.01], [-0.03, -0.01, 1.04]]}, {"site": "Cd", "mean": 2.19, "tensor": [[2.26, 0.02, 0.07], [-0.02, 2.14, -0.12], [-0.09, 0.01, 2.16]]}, {"site": "Zn1", "mean": 2.1, "tensor": [[2.12, 0.05, -0.09], [0.01, 2.06, -0.14], [0.08, 0.02, 2.11]]}, {"site": "Zn2", "mean": 2.1, "tensor": [[2.15, -0.02, 0.08], [0.06, 2.05, 0.14], [-0.1, 0, 2.11]]}, {"site": "Zn3", "mean": 2.05, "tensor": [[2.12, 0.07, -0.08], [-0.02, 2.04, 0.14], [0.11, -0.01, 1.98]]}, {"site": "Ga1", "mean": 2.67, "tensor": [[2.75, -0.06, -0.06], [-0.01, 2.7, 0.02], [0.04, 0.02, 2.57]]}, {"site": "Ga2", "mean": 2.67, "tensor": [[2.77, -0.02, 0.02], [-0.02, 2.67, 0.05], [0.02, -0.03, 2.57]]}, {"site": "S1", "mean": -1.98, "tensor": [[-2.44, 0.22, 0.02], [0.2, -1.45, -0.01], [0.01, 0.01, -2.05]]}, {"site": "S2", "mean": -1.97, "tensor": [[-2.1, -0.01, -0.3], [-0.04, -1.95, 0.29], [-0.33, 0.39, -1.86]]}, {"site": "S3", "mean": -1.99, "tensor": [[-2.01, -0.02, 0.29], [-0.04, -2.01, -0.3], [0.29, -0.43, -1.95]]}, {"site": "S4", "mean": -1.95, "tensor": [[-1.46, -0.09, -0.02], [-0.07, -2.4, 0.01], [0, 0, -2.0]]}, {"site": "S5", "mean": -1.97, "tensor": [[-2.48, -0.21, 0.08], [-0.17, -1.46, 0.01], [0.07, 0.06, -1.98]]}, {"site": "S6", "mean": -1.98, "tensor": [[-2.14, 0.01, -0.33], [0, -1.84, -0.31], [-0.37, -0.41, -1.96]]}, {"site": "S7", "mean": -1.97, "tensor": [[-2.12, 0.05, 0.29], [0.04, -1.93, 0.31], [0.32, 0.41, -1.85]]}, {"site": "S8", "mean": -1.96, "tensor": [[-1.52, 0.05, 0.01], [0.07, -2.45, -0.06], [-0.04, -0.07, -1.92]]}]}, "structure": {"cell": {"a": 6.421, "b": 6.683, "c": 7.917, "alpha": 90.15, "beta": 90.03, "gamma": 89.86}, "sites": [["Ag", "1a", 0, 0, 0], ["Ag", "1a", 0.4882, 0.3203, 0.515], ["Cd", "1a", 0.9903, 0.4999, 0.2605], ["Zn", "1a", 0.4889, 0.8412, 0.2557], ["Zn", "1a", 0.4868, 0.833, 0.7584], ["Zn", "1a", 0.9888, 0.4995, 0.7581], ["Ga", "1a", 0.4896, 0.3445, 1.0032], ["Ga", "1a", 0.985, 0.9879, 0.5137], ["S", "1a", 0.3424, 0.9647, 0.5087], ["S", "1a", 0.3532, 0.5067, 0.775], ["S", "1a", 0.3851, 0.5047, 0.2431], ["S", "1a", 0.3915, 0.0129, 0.0058], ["S", "1a", 0.8438, 0.3524, 0.9934], ["S", "1a", 0.8523, 0.8547, 0.2726], ["S", "1a", 0.8528, 0.823, 0.7412], ["S", "1a", 0.8839, 0.3138, 0.5241]], "relaxed_in": "r²SCAN", "starting_structure": "a calculated one from the Materials Project"}, "ground_state": {"method": "r²SCAN", "program": "dft", "energy_above_hull_meV_per_atom": 8, "magnetic_order": "none"}, "notes_on_the_results": {"notes": ["The field's k-mesh was a little too coarse. So HSE06's response is corrected by two thirds of the change that r²SCAN shows from that mesh to a converged one, since HSE06's electronic permittivity changed by about that share in our tests. Uncorrected, the mean electronic permittivity is 5.27."]}, "run_times": {"this_property": ["HSE06 single point (16 atoms, 18 k-points): 33 s on 16 vCPUs (AMD EPYC).", "HSE06 DFPT permittivity and Born charges with their ground state (16 atoms, 18 k-points): 11 min on 32 vCPUs (AMD EPYC).", "r²SCAN DFPT permittivity and Born charges with their ground state (16 atoms, 18 k-points): 79 s on 16 vCPUs (AMD EPYC).", "r²SCAN DFPT permittivity and Born charges with their ground state (16 atoms, 48 k-points, further k-points of its own for the field's response): 2.2 min on 16 vCPUs (AMD EPYC).", "Together these used 6.8 vCPU-hours."]}}